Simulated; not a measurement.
{"fragment": "H", "formula": "H", "face": "NiSi(111)", "about": "Part of a network of reactions for the thermal atomic layer deposition of NiSi on itself. The slab was cut from the crystal at rev-vdW-DF2's lattice (a = 5.156, b = 3.364, c = 5.600 Å), and is 8.2 Å thick, with its lowest 57% of atoms held and Ni and Si outermost. In rev-vdW-DF2 it had the lowest surface energy, by only 1 to 3%, of 39 endings of 9 low-index faces that aren't polar, each in its smallest cell, at chemical potentials midway between those of the film's equilibria with its two neighbouring solids. In rev-vdW-DF2's tests of this slab with Cl, CO and an adatom, a finer k-mesh than the energies' moved an energy of adsorption by up to 0.01 eV (0.8%), a wider cell (where the site was the same) by 0.009 eV (0.7%), and more held layers by 0.03 eV (2.3%), where the percentages are of those energies' mean size.", "method": "Plane-wave PAW DFT. rev-vdW-DF2 made the structures and vibrations, from starts that learned potentials proposed, and r²SCAN+rVV10, optB88-vdW and RPBE are single points on those structures. optB88-vdW is close kin to rev-vdW-DF2, so their agreement shows little, and RPBE has no dispersion, so it binds large fragments too weakly. A star marks what is adsorbed. Each fragment is alone in its cell on a clean face, where a film that grows is crowded and rough. Energies are electronic, with no zero-point energy unless they say so. The slab is Ni42Si48, with its lowest 51 atoms held, in a cell of 1.16 nm² by 22.5 Å, with a dipole correction. Its k-mesh is 2×2 shifted for structures and 3×3 shifted for energies, which are extrapolated from a Gaussian smearing of 0.2 eV. Each energy had a search for lower electronic states. rev-vdW-DF2's also tested for a magnet, and the other methods have spin only where it found one. Free molecules and solids were relaxed in rev-vdW-DF2 too, in cells and meshes of their own, and each method has one cutoff for them and the slab. Atoms count as bonded within 1.22 times the sum of their covalent radii plus 0.1 Å, and hollows of different stacking aren't told apart. Wavenumbers are with the slab held still, so by the reduced mass the stretch of a bond to one of its atoms is too low, by up to about half where that atom is much the lighter.", "search": "The learned potential PET-MAD relaxed 32 starts, which were made by docking it at random sites. Another learned potential relaxed 48 more starts. DFT relaxed 3 of the proposed structures.", "known_errors": ["Against 9 binding energies of H, O and small molecules on Ru, Rh and Ir, derived from measurements, the mean absolute error was 0.33 eV (29% of the mean size) in rev-vdW-DF2, 0.49 (43%) in r²SCAN+rVV10, 0.33 (29%) in optB88-vdW and 0.29 (25%) in RPBE. In rev-vdW-DF2, all of them were too strong. RPBE's error is mostly that of NH₃ and two alkanes, which it binds too weakly or not at all. In rev-vdW-DF2, 7 differences between them of over 0.2 eV (0.61 on average) were 25% off, and 100% had the right sign. So rev-vdW-DF2 missed our pass mark (0.2 eV and 25%, with differences under 50% off and 85% right in sign). Trends between faces are barely tested. No measured case had a halogen, a precursor or a large ligand, or was on Mo or a compound.", "A random 75 early fragments were searched again, about three times as hard and from another seed. In rev-vdW-DF2 that found a state over 0.1 eV lower (3% of a mean formation energy) in 6 of them, by at most 0.8 eV. The larger ones among them had had about 50 to 65 starts on PET-MAD, where later ones have 112."], "formation_energy_eV": {"reaction": "0.5 H2(g) → H*", "rev-vdW-DF2": -0.61, "r²SCAN+rVV10": -0.74, "optB88-vdW": -0.61, "RPBE": -0.53, "range": "0.21 eV, 34% of their mean size (0.13 eV without RPBE)", "signs": "agree"}, "in_rev-vdW-DF2": {"bonded": "H to 1 Si", "bonds_to_the_slab_Å": {"H1–Si(s)": [1.5]}, "bader_charge_e": -0.62, "work_function_eV": {"clean": 4.92, "with_it": 4.91}, "largest_move_of_a_slab_atom_Å": 0.09, "wavenumbers_cm-1": "532 563 2036", "poses_and_their_eV_above_it_on_the_structures_mesh": [["H to 1 Si", 0.0], ["H to 1 Si", 0.35], ["H to 1 Ni and 1 Si", 0.5]], "structure_Å": "H1 0.00 0.00 1.49; Si(s) 0.41 -0.02 0.04"}, "run_times": ["a search for a fragment's poses with the learned potential PET-MAD (91 atoms): 100 s on 16 vCPUs (AMD EPYC).", "relaxations with a learned potential, and not DFT (91 atoms): 5 s on one shared H100.", "rev-vdW-DF2 relaxation of a slab, 4 runs (90 to 91 atoms): 40 to 94 s each on 16 vCPUs (AMD EPYC).", "rev-vdW-DF2 single point on a slab, with a search for lower electronic states, 3 runs (90 to 91 atoms): 17 to 292 s each on 16 vCPUs (AMD EPYC).", "r²SCAN+rVV10 single point on a slab, with a search for lower electronic states, 2 runs (90 to 91 atoms): 106 to 157 s each on 16 vCPUs (AMD EPYC).", "optB88-vdW single point on a slab, with a search for lower electronic states, 2 runs (90 to 91 atoms): 37 to 58 s each on 16 vCPUs (AMD EPYC).", "RPBE single point on a slab, with a search for lower electronic states, 2 runs (90 to 91 atoms): 27 to 42 s each on 16 vCPUs (AMD EPYC).", "rev-vdW-DF2 force constants of an adsorbate by finite differences in the DFT code (91 atoms): 128 s on 16 vCPUs (AMD EPYC)."]}